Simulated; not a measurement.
{"formula": "BaHfTe3", "space_group": "Pnma", "property": "refractive index and optical absorption", "method": {"name": "r²SCAN+rVV10 by independent particles, moved to HSE06's gap, without excitons, local fields, phonons or spin–orbit coupling", "program": "dft", "known_error": "In our test on PbTe, whose gap spin–orbit coupling nearly closes, this method falsely made it a solar cell of 28% efficiency."}, "notes": ["If p, d or f levels of Te form a band edge, spin–orbit coupling mixes them, which can brighten a weak or forbidden transition, though not one that parity forbids, and can shrink the spread between polarisations.", "Coordinates of k are in the reciprocal axes of the conventional cell.", "The remaining notes are on the crystal's structure and ground state.", "The ground state's band edges weren't searched for again with spin–orbit coupling, so its gap with that may be too wide. The ground state's two gaps alone don't show whether spin–orbit coupling has inverted the bands."], "caution": "Some of these results are doubtful; see the notes after them.", "structure": {"cell": {"a": 9.7, "b": 4.279, "c": 16.023}, "sites": [["Ba", "4c", 0.0666, 0.25, 0.1743], ["Hf", "4c", 0.3377, 0.25, 0.9425], ["Te", "4c", 0.2129, 0.25, 0.7855], ["Te", "4c", 0.3356, 0.25, 0.5053], ["Te", "4c", 0.4726, 0.25, 0.1069]], "relaxed_in": "r²SCAN+rVV10", "starting_structure": "a calculated one from the Alexandria database"}, "values": {"refractive_index_at_long_wavelengths": 3.56, "electronic_permittivity": 12.7, "refractive_index_at_589_nm": 3.91, "refractive_index_at_589_nm_by_polarisation": {"along a": 3.88, "along b": 3.8, "along c": 4.05}, "birefringence_at_long_wavelengths": 0.756, "birefringence_at_589_nm": 0.247, "abbe_number": null, "onset_of_direct_absorption_at_1_per_μm_eV": 0.35, "onset_above_band_gap_eV": 0.0, "onset_of_direct_absorption_at_10_per_μm_eV": 1.88, "direct_absorption_at_589_nm_per_μm": 19, "efficiency_of_an_ideal_solar_cell_0.5_μm_thick_by_direct_absorption_percent": 6.8}, "ground_state": {"method": "r²SCAN+rVV10", "program": "dft", "energy_above_hull_meV_per_atom": 0, "magnetic_order": "none"}, "notes_on_the_results": {"notes": ["Spin–orbit coupling takes much of HSE06's gap, so this spectrum, which lacks it, may be far from the real one.", "Every transition is moved up by 0.12 eV, which makes the least direct gap 0.35 eV, as in HSE06. That is also its band gap.", "The transition across r²SCAN+rVV10's least direct gap, at a point near k = (0.07, 0.03, 0), is weak: its Kane energy 2|p|²/m is 0.25 eV, as a mean over polarisations (0.22 along a, 0.51 along b and 0.00 along c). The first transition at that point whose mean Kane energy is 1 eV or more lies 1.41 eV higher.", "Some polarisation reaches 1 per μm at 0.35 eV, and at 1.10 eV all of them do, a spread of 0.75 eV. By axis, it is first reached at 0.35 eV along a, 0.35 eV along b and 1.10 eV along c.", "Up to 7 eV, the mean ε₂, smoothed by 0.1 eV, has peaks of 3.3 at 0.4 eV, 12 at 2.5 eV and 10 at 5.4 eV.", "Light of 589 nm lies above the direct gap, so the index there is the real part of a complex one, which we haven't tested and which can change fast with the wavelength. The mean index doesn't rise from 656 nm to 486, where it is 3.85 and 3.47, so it has no Abbe number.", "Sunlight (AM1.5G) offers 67.9 mA/cm² above the band gap of 0.35 eV, of which a film 500 nm thick on a mirror, with no reflection at its front, absorbs 64.9. With only the radiative loss of a perfect absorber with that gap, a film's efficiency would be 6.8%.", "Spin–orbit coupling, which is left out, narrows the least direct gap by 0.12 eV, and may move the onsets by as much. A solar cell's efficiency could be far from this one.", "Spin–orbit coupling may invert these bands, which would make this spectrum's edge false.", "The onsets share the error of HSE06's gap. In our tests on 27 semiconductors to which it gave under 1 eV, HSE06 missed the measured gap by 0.2 eV on average.", "The remaining notes are on the crystal's structure and ground state.", "In r²SCAN+rVV10, a gap as narrow as this crystal's is often half the real one, or less."]}, "run_times": {"this_property": ["HSE06 single point with band energies, 3 runs (20 atoms, 24 k-points): from 56 s (bands at 5 k-points) to 66 s (bands at 4 k-points) on 32 vCPUs (AMD EPYC), summing to 3.1 min.", "r²SCAN+rVV10 single point with independent-particle optics (20 atoms, 60 k-points, 30-point k-mesh for the optics, 322 bands, k·p interpolation between the k-points): 69 s on 16 vCPUs (AMD EPYC).", "r²SCAN+rVV10 single point with independent-particle optics (20 atoms, 60 k-points, 1 k-point for the optics, 67 empty bands): 43 s on 16 vCPUs (AMD EPYC).", "Together these used 2.1 vCPU-hours."]}}